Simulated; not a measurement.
{"formula": "Li2FeRh3O8", "space_group": "R-3m", "property": "magnetic ground state among collinear orders", "method": {"name": "r²SCAN+U (U = 2.5 eV on Fe)", "program": "dft", "known_error": "On oxides and halides with a U in our tests, it told rightly whether a magnet has a net moment or is an antiferromagnet in 158 of 184, missed measured ordered moments by 0.3 μB on average, and gave an order to 10 of 11 that really have none. Its competing phases and elements may have used any of our builds. Put on one zero, their energies agreed within 0.13 meV per atom in nine of ten, but about one magnetic run in fifty ended in another state."}, "notes": ["The moments are spins alone, and a site's is that within a sphere whose radius is about 0.4 of its atom's shortest bond. That holds only a third to three quarters of a 4d or 5d ion's spin.", "A label such as O1 counts that element's sites, in the structure's order."], "caution": "Some of these results are doubtful; see the notes after them.", "values": {"magnetic_order": "ferromagnetic", "kind_of_order_is_decided_in_this_method": true, "net_moment_μB_per_formula_unit": 7.0, "magnetisation_T": 0.54, "site_moments_μB": {"Fe": 3.99, "Rh": 0.37, "O1": 0.09, "O2": 0.18}, "spin_polarisation_at_fermi_level_percent": -96, "whole_band_gap_of_the_insulating_spin_eV": 2.27, "list_of_orders": [{"order": "parallel spins", "energy_meV_per_magnetic_atom": 0}, {"order": "spins opposed in half of the Fe–Rh pairs at 2.96 Å and half at 5.21 Å", "energy_meV_per_magnetic_atom": 5.9}, {"order": "spins opposed in none of the Fe–Rh pairs at 2.96 Å and half at 5.21 Å (0.3 μB on only 2/3 of the Rh)", "energy_meV_per_magnetic_atom": 10.3}, {"order": "Fe opposed to Rh (spins opposed in all of the Fe–Rh pairs at 2.96 Å and all at 5.21 Å)", "energy_meV_per_magnetic_atom": 15.0}]}, "structure": {"cell": {"a": 6.062, "c": 14.3}, "sites": [["Li", "6c", 0, 0, 0.3812], ["Fe", "3a", 0, 0, 0], ["Rh", "9d", 0.5, 0, 0.5], ["O", "6c", 0, 0, 0.2363], ["O", "18h", 0.1516, 0.8484, 0.089]], "relaxed_in": "r²SCAN+U (U = 2.5 eV on Fe)", "starting_structure": "a guess, made by putting other elements into another crystal's structure, and relaxing or resizing it with learned potentials"}, "ground_state": {"method": "r²SCAN+U", "program": "dft", "energy_above_hull_meV_per_atom": 32}, "notes_on_the_results": {"notes": ["By their coarse meshes of k-points, the list's energies can be several meV off.", "The polarisation is averaged over about 0.1 eV, and is negative since it favours the minority spin.", "This is the lowest state found from 14 collinear starts. The list's distances and energies, per Fe or Rh atom, are from rougher runs with fewer k-points, on the structure relaxed from parallel spins. With the two compared states relaxed and with the full k-points, the best other state lies 4.3 meV per Fe or Rh atom higher. The list leaves out further states, from +15.9 up.", "The electrons with a U may settle in several states, and this is the lowest that a search found in this cell.", "The ground state's Fermi level lies about 0.7 eV below a gap of about 1.3 eV, with 2 holes between them for every 14 atoms. It is a half-metal, with its gap in the majority spin.", "The crystal comes out as a metal with its U, which suits insulators: a U favours moments, and an order of charges or orbitals that would open a gap can be missed.", "The ground state leaves out spin–orbit coupling, which is strong on Rh, and can change or remove the moments, and with them the order and any gap."]}}